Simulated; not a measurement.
{"formula": "Sc3CoRu2Sn3", "space_group": "P-62m", "property": "band gap", "method": {"name": "HSE06, without phonons or spin–orbit coupling", "program": "dft", "known_error": "In our tests HSE06 closed several narrow gaps, of up to 0.3 eV, and an optical one of 0.75 eV. A zero can also be false where the real crystal has a lower symmetry."}, "notes": ["The remaining notes are on the crystal's structure and ground state.", "r²SCAN puts the magnetic metals Cr, Fe and Co too low in energy beside many of their compounds, so one that has been made can seem unstable, most of all where that element is among its competing phases.", "r²SCAN can give a metal moments that are too large, or that the real one lacks, and can choose the wrong order."], "values": {"band_gap_eV": 0.0}, "structure": {"cell": {"a": 7.478, "c": 3.363}, "sites": [["Sc", "3f", 0.3932, 0, 0], ["Co", "1a", 0, 0, 0], ["Ru", "2d", "1/3", "2/3", 0.5], ["Sn", "3g", 0.7309, 0, 0.5]], "relaxed_in": "r²SCAN", "starting_structure": "a calculated one from the Alexandria database"}, "ground_state": {"method": "r²SCAN", "program": "dft", "energy_above_hull_meV_per_atom": 70, "band_gap_eV": 0.0, "band_gap_with_spin_orbit_eV": 0.0, "magnetic_order": "ferromagnetic"}, "notes_on_the_results": {"notes": ["Neither spin has a gap at the Fermi level in HSE06."]}, "run_times": {"this_property": ["HSE06 single point with band energies (9 atoms, 128 k-points, bands at 10 k-points, spin-polarised): 2.1 min on 16 vCPUs (AMD EPYC).", "HSE06 single point (9 atoms, 128 k-points, spin-polarised): 80 s on 16 vCPUs (AMD EPYC).", "Together these used 55 vCPU-minutes."]}}